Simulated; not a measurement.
{"series": "ZnCl2*, on the clean faces of conductors", "what_changes": "the face", "about": "These values are gathered from the members' own records, and the series may have further members that aren't given here. A pair of members is compared in the methods that have both. The methods disagree on it if two put it in opposite orders, each by more than any stated margin, and it's otherwise too close to tell if one is within that margin. Signs are counted likewise. A percentage is null where the mean size is within the margin. Agreement between methods doesn't show that they're right.", "quantities": [{"quantity": "the energy of ZnCl2(g) → ZnCl2*, in eV", "methods_and_checks": ["Plane-wave PAW DFT. rev-vdW-DF2 made the structures and vibrations, from starts that learned potentials proposed, and r²SCAN+rVV10, optB88-vdW and RPBE are single points on those structures. optB88-vdW is close kin to rev-vdW-DF2, so their agreement shows little, and RPBE has no dispersion, so it binds large fragments too weakly. A star marks what is adsorbed. Each fragment is alone in its cell on a clean face, where a film that grows is crowded and rough. Energies are electronic, with no zero-point energy unless they say so. Against 9 binding energies of H, O and small molecules on Ru, Rh and Ir, derived from measurements, the mean absolute error was 0.33 eV (29% of the mean size) in rev-vdW-DF2, 0.49 (43%) in r²SCAN+rVV10, 0.33 (29%) in optB88-vdW and 0.29 (25%) in RPBE. In rev-vdW-DF2, all of them were too strong. RPBE's error is mostly that of NH₃ and two alkanes, which it binds too weakly or not at all. In rev-vdW-DF2, 7 differences between them of over 0.2 eV (0.61 on average) were 25% off, and 100% had the right sign. So rev-vdW-DF2 missed our pass mark (0.2 eV and 25%, with differences under 50% off and 85% right in sign). Trends between faces are barely tested. No measured case had a halogen, a precursor or a large ligand, or was on Mo or a compound. In all 26 whole reactions that were checked against tabulated enthalpies (of metal halides, carbonyls and RuO₄), all four methods put the way from the gaseous precursor to the film too far uphill, by a mean 1.6 to 1.9 eV a molecule (47% to 57% of the mean size). Their spread doesn't show this error, and how it's shared among the steps is unknown."], "members": [{"member": "Co(0001)", "note": "In DFT 4 of its 5 starts didn't stay whole, and the lowest of those became Zn* + 2 Cl*, so this minimum may be a high and short-lived one, whose energy is no guide to how strongly the face binds it.", "rev-vdW-DF2": -1.55, "r²SCAN+rVV10": -1.78, "optB88-vdW": -1.6, "RPBE": -0.51}, {"member": "Cu(111)", "note": "In DFT 1 of its 4 starts didn't stay whole, and the lowest of those became ZnCl* + Cl*, so this minimum may be a high and short-lived one, whose energy is no guide to how strongly the face binds it.", "rev-vdW-DF2": -1.26, "r²SCAN+rVV10": -1.69, "optB88-vdW": -1.33, "RPBE": -0.25}, {"member": "Ir(111)", "rev-vdW-DF2": -1.76, "r²SCAN+rVV10": -2.19, "optB88-vdW": -1.76, "RPBE": -0.56}, {"member": "Ni(111)", "note": "In DFT 2 of its 4 starts didn't stay whole, and the lowest of those became Zn* + 2 Cl*, so this minimum may be a high and short-lived one, whose energy is no guide to how strongly the face binds it.", "rev-vdW-DF2": -1.69, "r²SCAN+rVV10": -2.07, "optB88-vdW": -1.75, "RPBE": -0.55}, {"member": "Rh(111)", "note": "In DFT 2 of its 5 starts didn't stay whole, and the lowest of those became ZnCl* + Cl*, so this minimum may be a high and short-lived one, whose energy is no guide to how strongly the face binds it.", "rev-vdW-DF2": -1.86, "r²SCAN+rVV10": -2.27, "optB88-vdW": -1.9, "RPBE": -0.72}, {"member": "Ru(0001)", "note": "In DFT 4 of its 5 starts didn't stay whole, and the lowest of those became Zn* + 2 Cl*, so this minimum may be a high and short-lived one, whose energy is no guide to how strongly the face binds it.", "rev-vdW-DF2": -1.94, "r²SCAN+rVV10": -2.26, "optB88-vdW": -1.96, "RPBE": -0.8}, {"member": "W(110)", "note": "In DFT 2 of its 3 starts didn't stay whole, and the lowest of those became ZnCl* + Cl*, so this minimum may be a high and short-lived one, whose energy is no guide to how strongly the face binds it.", "rev-vdW-DF2": -2.21, "r²SCAN+rVV10": -2.49, "optB88-vdW": -2.23, "RPBE": -1.2}], "agreement": {"margin": 0.05, "all methods but RPBE": {"on_each_member's_sign": {"agree": 7, "disagree": 0}, "on_each_pair's_order": {"agree": 19, "disagree": 0, "too_close_to_tell": 2}}, "all methods": {"on_each_member's_sign": {"agree": 7, "disagree": 0}, "on_each_pair's_order": {"agree": 17, "disagree": 0, "too_close_to_tell": 4}}, "r²SCAN+rVV10 against rev-vdW-DF2": {"on_each_member's_sign": {"agree": 7, "disagree": 0}, "on_each_pair's_order": {"agree": 20, "disagree": 0, "too_close_to_tell": 1}, "mean_difference": -0.354, "mean_absolute_difference_as_percent_of_the_mean_size": 20.2, "mean_absolute_difference_in_changes_between_members_as_percent_of_their_mean_size": 26.1}, "optB88-vdW against rev-vdW-DF2": {"on_each_member's_sign": {"agree": 7, "disagree": 0}, "on_each_pair's_order": {"agree": 20, "disagree": 0, "too_close_to_tell": 1}, "mean_difference": -0.0371, "mean_absolute_difference_as_percent_of_the_mean_size": 2.1, "mean_absolute_difference_in_changes_between_members_as_percent_of_their_mean_size": 8.4}, "RPBE against rev-vdW-DF2": {"on_each_member's_sign": {"agree": 7, "disagree": 0}, "on_each_pair's_order": {"agree": 18, "disagree": 0, "too_close_to_tell": 3}, "mean_difference": 1.1, "mean_absolute_difference_as_percent_of_the_mean_size": 62.6, "mean_absolute_difference_in_changes_between_members_as_percent_of_their_mean_size": 24.5}}}]}